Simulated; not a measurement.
{"formula": "NiIr2InB", "space_group": "P4/mmm", "property": "optical response and colour of a metal", "method": {"name": "r²SCAN", "program": "dft", "known_error": "In our tests on 21 metals, its reflectance near 633 nm missed the measured one by 4 percentage points in the median, but by 19 to 28 in copper, TiN and AuAl₂, and in an earlier test by 38 in VN."}, "notes": ["The spectrum is that of independent particles, without local fields or spin–orbit coupling. The free electrons' damping isn't calculated, but taken as 0.1 eV. The transitions between bands are smeared by 0.1 eV, and their lifetimes, which would smooth peaks and dips, are left out.", "A reflectance is a flat surface's at normal incidence, and the colour is that of its mirror reflection in daylight. They and ε are means over polarisations. The film is free-standing and has that mean ε, and the sunlight is AM1.5G. The sphere is far smaller than the wavelength, and a value for a range is a mean over photon energy.", "The lowest plasmon is taken as the first energy at which ε₁ rises through zero with an ε₂ under 2, or under 5 if that zero is sharp. The strongest peak of energy loss can lie far higher. Over 8 eV ε₁ often grazes zero, so the plasmon can be many eV wide, and another zero could have counted. Its energy hasn't been tested against measurement."], "structure": {"cell": {"a": 4.123, "c": 3.947}, "sites": [["Ni", "1a", 0, 0, 0], ["Ir", "2e", 0, 0.5, 0.5], ["In", "1c", 0.5, 0.5, 0], ["B", "1b", 0, 0, 0.5]], "relaxed_in": "r²SCAN", "starting_structure": "a calculated one from the Alexandria database"}, "values": {"unscreened_plasma_energy_of_free_electrons_eV": 2.32, "least_unscreened_plasma_energy_over_polarisations_eV": 2.06, "polarisation_of_plasmon_and_onset": "along c", "lowest_plasmon_eV": 10.52, "interband_onset_eV": null, "reflectance_percent": {"450 nm": 45, "550 nm": 51, "633 nm": 50, "650 nm": 51}, "permittivity_at_633_nm": {"ε1": 3.3, "ε2": 18}, "interband_ε2": {"0.5 eV": 44, "0.75 eV": 41, "1 eV": 34, "1.25 eV": 31, "1.5 eV": 24, "2 eV": 18, "3 eV": 11, "5 eV": 8.1}, "colour_CIELAB": {"L*": 76, "a*": -3, "b*": 5, "C*": 6}, "sunlight_absorbed_by_an_opaque_piece_percent": 47, "daylight_through_a_10_nm_film_percent": 24, "width_of_hyperbolic_range_eV": 0.0, "absorption_of_a_small_sphere_in_water_um2_per_um3": {"400 to 700 nm": 16, "700 to 1350 nm": 5.0}, "mean_interband_ε2_from_800_to_2500_nm": 35}, "ground_state": {"method": "r²SCAN", "program": "dft", "energy_above_hull_meV_per_atom": 56, "magnetic_order": "none"}, "notes_on_the_results": {"notes": ["The free electrons' plasma energy is 2.32 eV (2.1 across c and 2.8 along c). The plasmon is given for light polarised along c, where the crystal conducts best. That polarisation's ε₁ first rises through zero at 0.48 eV, but with an ε₂ of 53 that is too damped to count as a plasmon. The lowest zero that is sharp, or has little loss, is the plasmon at 10.52 eV.", "Up to 8 eV, the mean ε₂ of the transitions between bands has a local peak of 12 at 5.4 eV. For light polarised along c, the ε₂ of the transitions between bands is already over 1 at 0.3 eV, the lowest energy that is looked at, so no onset is given. A clear window, in which it stays under 1 just above the plasmon, is looked for only where the plasmon lies under 5 eV.", "At 633 nm, by axis, ε is 6.2 + 16i across c and −2.6 + 22i along c. Depending on the polarisation, it reflects 46% across c and 58% along c, a contrast of 12 points.", "Between 0.5 and 5 eV, a small sphere of it in water absorbs with its most prominent peak at 4.68 eV, where its cross-section for each volume is 35 μm² per μm³ and ε is 1.9 + 6.3i for the polarisation that absorbs most. The sphere's plasmon needs ε₁ near −3.5 and a small ε₂.", "From 1.85 eV to 2.50 eV, ε₁ is negative for one polarisation and positive for another, and that is the widest of several such stretches. But to count as hyperbolic it has to be larger in size than ε₂ in both, and no such range is 0.05 eV wide. Within that stretch it comes nearest at 2.08 eV, where ε is 8.8 + 18i across c and −3.2 + 19i along c."]}, "run_times": {"this_property": ["r²SCAN single point with independent-particle optics (5 atoms, 864 k-points, 73 bands, k·p interpolation between the k-points): 57 s on 4 vCPUs (AMD EPYC)."]}}